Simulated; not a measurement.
{"material": "amorphous SiO₂/largely crystalline HfO₂ with an oxide layer of 75% Sn and 25% Li", "family": "dipole layers between amorphous silica and largely crystalline hafnia", "design": {"dopant": "Sn", "codopant": "Li", "share": 25}, "added_cations_1e14_per_cm2": {"Li": 1.81, "Sn": 5.44}, "method": "Learned potentials made this structure. NEP89 quenched the two films, and PET-MAD relaxed them, and then, with every mass set to 25 u, melted the middle of the stack at 5000 K, held it at 3200 K for 4.5 ps, cooled it to 1400 K in 9 ps and then to 100 K, and relaxed it. r²SCAN at 500 eV (PAW, Γ point, dipole correction) then relaxed it for up to 12 steps, towards 0.12 eV/Å. Atoms tagged 0 stayed where the potentials put them, and those tagged 2 moved as one body. The undoped stacks' and crystalline oxides' values were calculated beforehand in the DFT code, with the same PAW files. A threshold shift is the vacuum step of a blank, which is the same stack with a layer of HfO₂, less this stack's.", "check_against_measurements": "This method missed its check: for six elements, differences between mean shifts were 0.32 V off, where 0.25 was allowed and predicting no change gives 0.44. That supports a large change's direction, and not its size. The other quantities are unchecked. No measured shift was compared for Li. No measured shift was compared for Sn.", "limits": "There is no silicon channel, gate metal or fixed charge, and the layer was put at the interface by hand. The potentials have no explicit long-range electrostatics. PET-MAD's energies favour large dipoles more than r²SCAN's do, so it probably exaggerates differences between layers. The slab's free faces can set its gap. The melt's height is fixed by an assumed volume for each oxide, which the added thickness mostly repeats.", "note": "This is one small glass. Its step scatters from glass to glass by 0.6 to 1.2 V, depending on the layer, so only the mean of many is a prediction. A state's shares are as the DFT code divides it among the atoms, and another division would give other shares.", "zero_of_the_shifts": "The blank only adds HfO₂ to HfO₂, which should shift nothing, yet its vacuum step lies 0.26 ± 0.05 V from that of the stack with no layer, for an unknown cause. So the zero of these shifts is unsure by about that much, and those from the blank were mostly more negative than the measured ones.", "threshold_shift_of_all_cells_V": {"mean": -0.307, "standard_error": 0.076, "cells": 122, "mean_from_the_stack_with_no_layer": -0.059}, "r2SCAN": {"vacuum_step_hafnia_less_silica_eV": -0.721, "slab_gap_eV": 2.63, "highest_filled_state_shares": {"O": 0.95, "Si": 0.0, "Hf": 0.05, "Sn": 0.0, "Li": 0.0}, "lowest_empty_state_shares": {"O": 0.59, "Si": 0.01, "Hf": 0.06, "Sn": 0.31, "Li": 0.01}, "threshold_shift_V": -0.939, "largest_force_left_eV_per_angstrom": 0.087, "dopants": {"Li": {"effective_coordination_number": 3.52, "oxygen_bond_angstrom": 2.07, "share_of_its_oxygens_on_Si": 0.67, "share_of_its_oxygens_on_Hf": 0.22}, "Sn": {"effective_coordination_number": 4.78, "oxygen_bond_angstrom": 2.027, "share_of_its_oxygens_on_Si": 0.26, "share_of_its_oxygens_on_Hf": 0.61}}, "Si_O_Si_bridges": 44, "oxygens_on_one_Si": 9, "O_O_bonds": 0}, "structure_from_the_learned_potentials": {"cell_angstrom": [10.5, 10.5, 29.0], "elements": "O O O O O O Si O O O O Si O Si O O O O O O Si Si O O O Si O O Si Si O O Si O O O Si Si O O O Si O Si O Si O O O O O Si Si Si O O Si Si O Si O Si O Si O O O Si O O O Si O Hf Hf O O Hf O Hf Hf O O Hf O O Hf O O O O O Hf Hf Hf O O O O O O Hf O Hf O O O Hf O Hf O Hf Hf Hf O O Hf O O O O O O Hf O O O O O O O O Hf O O O Hf Hf O O Hf Hf O O Sn Li O O O Sn O O Sn O Sn O Li Sn O O O Sn O O O", "tags": "011100101001001010101011100101000010110010110100011001110010010011011101122211221122222221111111222122221222111221111121211112221121122121222111111111111111111111111", "positions_angstrom": [[5.513, 0.102, 5.599], [9.831, 0.585, 9.893], [0.01, 5.149, 13.392], [6.253, 7.032, 10.483], [1.048, 9.253, 6.363], [4.401, 6.578, 8.487], [4.322, 3.553, 9.736], [0.268, 1.223, 5.558], [4.812, 0.104, 12.332], [9.171, 1.807, 7.544], [7.974, 6.078, 5.43], [4.734, 0.731, 10.835], [6.774, 4.021, 6.408], [9.333, 6.546, 8.172], [6.699, 0.776, 14.204], [2.059, 8.61, 8.676], [1.332, 9.439, 10.924], [5.366, 3.629, 8.49], [9.411, 6.713, 9.736], [2.837, 3.448, 9.05], [5.142, 7.632, 9.469], [8.251, 4.642, 6.208], [4.176, 4.748, 10.818], [8.386, 6.567, 12.039], [4.034, 3.834, 13.399], [6.03, 10.327, 8.613], [4.247, 4.987, 6.445], [6.128, 0.186, 10.167], [10.263, 1.562, 8.696], [2.645, 9.24, 10.026], [8.074, 7.434, 7.617], [4.642, 2.486, 6.191], [9.298, 1.867, 5.924], [9.106, 3.44, 5.486], [0.036, 0.546, 12.41], [2.879, 0.58, 6.098], [5.254, 0.241, 13.876], [1.01, 5.676, 12.207], [4.71, 0.629, 8.072], [7.489, 8.835, 5.503], [1.157, 2.325, 13.963], [4.408, 0.924, 6.482], [0.441, 7.131, 11.819], [0.406, 2.119, 12.511], [7.22, 0.104, 7.56], [3.973, 5.104, 12.399], [5.75, 8.758, 8.376], [9.016, 5.047, 7.598], [2.831, 7.26, 6.542], [1.572, 2.446, 11.368], [9.736, 7.767, 16.762], [1.318, 0.357, 6.478], [1.547, 7.996, 7.269], [1.494, 3.468, 10.076], [2.515, 5.772, 12.749], [1.114, 4.885, 10.771], [7.268, 7.373, 6.183], [4.265, 6.544, 6.865], [3.378, 0.174, 10.159], [5.257, 3.793, 6.877], [1.049, 0.831, 8.015], [6.603, 6.523, 12.061], [5.643, 7.14, 6.223], [7.098, 10.354, 5.948], [4.725, 2.314, 10.707], [3.927, 8.255, 10.459], [0.276, 7.023, 7.551], [10.377, 10.143, 11.098], [4.935, 6.376, 12.607], [0.231, 3.021, 9.19], [8.124, 0.929, 5.286], [9.478, 7.387, 11.191], [7.419, 9.111, 16.004], [0.412, 1.952, 23.283], [0.412, 7.207, 23.282], [5.665, 3.106, 23.705], [9.157, 7.237, 19.49], [5.229, 3.726, 18.479], [9.166, 8.357, 23.706], [9.163, 9.792, 22.178], [0.276, 0.626, 19.565], [9.096, 9.89, 19.978], [2.157, 8.355, 23.708], [7.412, 7.209, 23.287], [7.412, 0.703, 21.697], [3.911, 0.703, 21.695], [2.162, 4.541, 22.185], [5.662, 8.356, 23.714], [9.162, 5.915, 23.655], [3.799, 5.193, 18.048], [7.91, 6.196, 15.025], [2.188, 10.474, 19.937], [2.936, 2.84, 14.743], [3.552, 10.097, 16.088], [7.364, 0.716, 19.646], [0.254, 4.85, 17.886], [7.416, 3.429, 21.89], [3.912, 5.954, 21.7], [0.415, 5.946, 21.702], [6.959, 7.351, 18.236], [0.414, 3.42, 21.893], [3.912, 7.205, 23.286], [5.659, 0.665, 23.652], [2.161, 9.79, 22.176], [5.327, 6.246, 15.601], [0.412, 8.67, 21.883], [2.165, 5.913, 23.656], [5.664, 4.546, 22.181], [0.24, 10.13, 17.776], [4.081, 0.733, 19.538], [9.258, 8.981, 11.203], [5.662, 9.794, 22.182], [9.166, 4.544, 22.184], [9.385, 3.38, 18.305], [3.547, 2.64, 18.9], [9.156, 4.696, 20.003], [2.1, 3.843, 18.168], [1.615, 9.708, 15.608], [2.16, 3.102, 23.713], [5.687, 10.049, 20.084], [3.912, 3.428, 21.896], [7.983, 3.488, 14.739], [1.869, 4.692, 19.974], [7.52, 5.953, 19.528], [5.883, 4.827, 20.005], [9.161, 0.662, 23.65], [3.913, 8.677, 21.897], [0.412, 0.696, 21.698], [4.919, 9.29, 14.63], [5.929, 2.046, 19.346], [7.411, 5.955, 21.702], [7.766, 0.107, 17.791], [8.473, 8.59, 18.01], [9.162, 3.104, 23.71], [5.66, 5.914, 23.654], [8.999, 1.963, 19.646], [7.412, 1.959, 23.279], [0.385, 6.11, 19.601], [7.411, 8.677, 21.896], [2.161, 0.66, 23.649], [3.911, 1.955, 23.281], [7.908, 0.658, 15.791], [5.506, 3.428, 16.495], [3.431, 8.208, 16.82], [1.162, 8.262, 16.993], [4.649, 8.269, 12.419], [7.579, 4.516, 17.841], [6.607, 7.969, 12.963], [4.381, 0.189, 17.69], [3.422, 6.214, 16.359], [0.751, 2.348, 18.594], [4.1, 1.113, 14.635], [6.864, 4.687, 15.842], [1.427, 7.517, 18.795], [8.628, 4.462, 13.112], [2.615, 4.254, 16.061], [10.148, 6.305, 15.476], [6.569, 7.761, 14.916], [1.565, 6.679, 15.813], [9.535, 0.13, 14.978], [2.273, 1.618, 16.373], [0.458, 0.878, 16.098], [9.332, 2.096, 16.696], [6.813, 4.888, 12.426], [9.538, 2.925, 12.246]]}, "structure_after_r2SCAN": {"cell_angstrom": [10.5, 10.5, 29.0], "elements": "O O O O O O Si O O O O Si O Si O O O O O O Si Si O O O Si O O Si Si O O Si O O O Si Si O O O Si O Si O Si O O O O O Si Si Si O O Si Si O Si O Si O Si O O O Si O O O Si O Hf Hf O O Hf O Hf Hf O O Hf O O Hf O O O O O Hf Hf Hf O O O O O O Hf O Hf O O O Hf O Hf O Hf Hf Hf O O Hf O O O O O O Hf O O O O O O O O Hf O O O Hf Hf O O Hf Hf O O Sn Li O O O Sn O O Sn O Sn O Li Sn O O O Sn O O O", "tags": "011100101001001010101011100101000010110010110100011001110010010011011101122211221122222221111111222122221222111221111121211112221121122121222111111111111111111111111", "positions_angstrom": [[5.513, 0.102, 5.599], [9.829, 0.605, 9.902], [0.031, 5.213, 13.362], [6.276, 7.054, 10.467], [1.048, 9.253, 6.363], [4.401, 6.578, 8.487], [4.322, 3.576, 9.732], [0.268, 1.223, 5.558], [4.836, 0.172, 12.336], [9.171, 1.807, 7.544], [7.974, 6.078, 5.43], [4.743, 0.762, 10.828], [6.774, 4.021, 6.408], [9.333, 6.546, 8.172], [6.769, 0.961, 14.14], [2.059, 8.61, 8.676], [1.338, 9.469, 10.912], [5.366, 3.629, 8.49], [9.407, 6.748, 9.732], [2.837, 3.448, 9.05], [5.143, 7.637, 9.468], [8.251, 4.642, 6.208], [4.204, 4.795, 10.787], [8.41, 6.608, 12.037], [4.086, 3.911, 13.368], [6.03, 10.327, 8.613], [4.247, 4.987, 6.445], [6.132, 0.206, 10.16], [10.263, 1.562, 8.696], [2.651, 9.252, 10.023], [8.074, 7.434, 7.617], [4.642, 2.486, 6.191], [9.298, 1.867, 5.924], [9.106, 3.44, 5.486], [0.078, 0.59, 12.417], [2.879, 0.58, 6.098], [5.324, 0.397, 13.858], [1.033, 5.711, 12.169], [4.71, 0.629, 8.072], [7.489, 8.835, 5.503], [1.215, 2.435, 13.939], [4.408, 0.924, 6.482], [0.471, 7.165, 11.773], [0.445, 2.164, 12.512], [7.22, 0.104, 7.56], [4.004, 5.169, 12.364], [5.75, 8.758, 8.376], [9.016, 5.047, 7.598], [2.831, 7.26, 6.542], [1.588, 2.461, 11.345], [9.819, 7.983, 16.67], [1.318, 0.357, 6.478], [1.547, 7.996, 7.269], [1.493, 3.476, 10.061], [2.536, 5.812, 12.704], [1.12, 4.899, 10.747], [7.268, 7.373, 6.183], [4.265, 6.544, 6.865], [3.388, 0.186, 10.164], [5.257, 3.793, 6.877], [1.049, 0.831, 8.015], [6.62, 6.582, 12.06], [5.643, 7.14, 6.223], [7.098, 10.354, 5.948], [4.726, 2.344, 10.705], [3.934, 8.268, 10.454], [0.276, 7.023, 7.551], [10.393, 10.18, 11.114], [4.953, 6.45, 12.586], [0.229, 3.026, 9.179], [8.124, 0.929, 5.286], [9.497, 7.428, 11.183], [7.532, 9.342, 15.936], [0.502, 2.263, 23.259], [0.503, 7.518, 23.257], [5.756, 3.416, 23.681], [9.262, 7.522, 19.431], [5.327, 3.978, 18.468], [9.257, 8.667, 23.682], [9.254, 10.103, 22.154], [0.362, 0.884, 19.545], [9.18, 10.172, 19.963], [2.248, 8.665, 23.684], [7.502, 7.519, 23.262], [7.502, 1.013, 21.673], [4.002, 1.013, 21.671], [2.253, 4.852, 22.161], [5.753, 8.667, 23.69], [9.253, 6.225, 23.631], [3.881, 5.435, 18.009], [7.999, 6.39, 15.025], [2.272, 10.745, 19.919], [2.983, 2.981, 14.742], [3.619, 10.281, 16.074], [7.459, 0.964, 19.614], [0.36, 5.106, 17.882], [7.506, 3.74, 21.866], [4.003, 6.265, 21.676], [0.506, 6.256, 21.678], [7.074, 7.606, 18.164], [0.504, 3.73, 21.868], [4.002, 7.516, 23.262], [5.75, 0.975, 23.628], [2.252, 10.1, 22.152], [5.413, 6.439, 15.57], [0.503, 8.98, 21.859], [2.256, 6.223, 23.632], [5.754, 4.856, 22.156], [0.276, 10.337, 17.768], [4.17, 0.988, 19.513], [9.272, 9.018, 11.231], [5.752, 10.104, 22.158], [9.257, 4.854, 22.16], [9.483, 3.638, 18.278], [3.642, 2.895, 18.896], [9.244, 4.984, 19.971], [2.196, 4.104, 18.181], [1.67, 9.902, 15.584], [2.251, 3.412, 23.689], [5.784, 10.326, 20.061], [4.003, 3.738, 21.871], [8.021, 3.632, 14.737], [1.97, 4.972, 19.962], [7.613, 6.236, 19.497], [5.983, 5.108, 19.965], [9.252, 0.973, 23.626], [4.004, 8.987, 21.873], [0.502, 1.006, 21.674], [5.021, 9.455, 14.634], [6.036, 2.292, 19.268], [7.502, 6.266, 21.678], [7.852, 0.359, 17.74], [8.593, 8.846, 17.939], [9.253, 3.415, 23.686], [5.751, 6.225, 23.63], [9.09, 2.23, 19.608], [7.503, 2.269, 23.255], [0.471, 6.376, 19.582], [7.502, 8.987, 21.871], [2.252, 0.97, 23.624], [4.002, 2.265, 23.257], [7.978, 0.908, 15.74], [5.592, 3.642, 16.483], [3.502, 8.383, 16.757], [1.242, 8.434, 16.916], [4.707, 8.371, 12.458], [7.675, 4.761, 17.808], [6.642, 8.037, 12.943], [4.428, 0.381, 17.676], [3.499, 6.398, 16.297], [0.85, 2.59, 18.555], [4.184, 1.279, 14.622], [6.951, 4.891, 15.827], [1.526, 7.744, 18.726], [8.657, 4.512, 13.067], [2.7, 4.431, 16.033], [10.214, 6.529, 15.347], [6.668, 7.95, 14.909], [1.647, 6.857, 15.724], [9.609, 0.393, 14.94], [2.357, 1.762, 16.357], [0.519, 1.069, 16.115], [9.431, 2.344, 16.676], [6.831, 4.945, 12.419], [9.574, 2.968, 12.233]]}, "run_times": ["melt and quench of 2 cells with the learned potential PET-MAD, 64 runs (165 atoms): 2,043 to 7,352 s each on 4 vCPUs (AMD EPYC, Intel Xeon).", "r²SCAN relaxation, 126 runs (165 atoms): 115 to 735 s each on 16 vCPUs (AMD EPYC, Intel Xeon).", "HSE06 single point, 3 runs (165 atoms): 440 to 572 s each on 16 vCPUs (AMD EPYC)."]}